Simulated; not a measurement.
{"series": "Hf0.5Zr0.5O2 with n La on cation sites, n Y on cation sites and n anion vacancies, in a cell of 32 formula units, stress-free", "what_changes": "the number n", "about": "These values are gathered from the members' own records, and the series may have further members that aren't given here. A pair of members is compared in the methods that have both. The methods disagree on it if two put it in opposite orders, each by more than any stated margin, and it's otherwise too close to tell if one is within that margin. Signs are counted likewise. A percentage is null where the mean size is within the margin. Agreement between methods doesn't show that they're right.", "quantities": [{"quantity": "the monoclinic (P2₁/c) phase's energy over the polar phase's, in meV per formula unit"}, {"quantity": "the tetragonal (P4₂/nmc) phase's energy over the polar phase's, in meV per formula unit"}, {"quantity": "the polar phase's gap, in eV", "methods_and_checks": ["DFT, from structures that the learned potential PET-MAD proposed. Each semilocal functional has its own relaxations, and any other method is a single point on those of r²SCAN+rVV10. The gap counts a defect's level. The nearest checks against measurements follow. The HSE06 gap, against a film of Hf0.5Zr0.5O2: 6% too high on 1 value (mark 10%). This met our marks."], "agreement": {"margin": 0.03, "all methods": {"on_each_pair's_order": {"agree": 3, "disagree": 0}}, "r²SCAN against r²SCAN+rVV10": {"on_each_pair's_order": {"agree": 3, "disagree": 0}, "mean_difference": 0.0233, "mean_absolute_difference_as_percent_of_the_mean_size": 0.6}, "PBEsol against r²SCAN+rVV10": {"on_each_pair's_order": {"agree": 3, "disagree": 0}, "mean_difference": -0.487, "mean_absolute_difference_as_percent_of_the_mean_size": 11.5}, "LDA against r²SCAN+rVV10": {"on_each_pair's_order": {"agree": 3, "disagree": 0}, "mean_difference": -0.493}, "HSE06 against r²SCAN+rVV10": {"on_each_pair's_order": {"agree": 3, "disagree": 0}, "mean_difference": 1.11, "mean_absolute_difference_as_percent_of_the_mean_size": 26.3}}}, {"quantity": "the barrier to uniform reversal by the tetragonal structure, in meV per formula unit"}, {"quantity": "the barrier to uniform reversal across the cation planes, in meV per formula unit"}, {"quantity": "the barrier on the lowest free path found, in meV per formula unit"}, {"quantity": "the polarisation that reverses by the tetragonal structure, in μC/cm²", "methods_and_checks": ["DFT, from structures that the learned potential PET-MAD proposed. Each semilocal functional has its own relaxations, and any other method is a single point on those of r²SCAN+rVV10. The nearest checks against measurements follow, for r²SCAN+rVV10. The polarisation by the tetragonal route, against spontaneous ones inferred from Y-doped HfO2 films: 12% off on 3 values (mark 20%). This met our marks. That polarisation, against √3 times the remanent one of (111) HfO2 films with Ce, Y or Zr: 2.1 times as large on 5 values (mark 20%); the changes are 46% off; 2 of 2 go the right way. This missed our marks. A remanent value counts only the part of a film that is polar and switches."], "agreement": {"margin": 0.3, "all methods": {"on_each_pair's_order": {"agree": 1, "disagree": 0}}, "r²SCAN against r²SCAN+rVV10": {"on_each_pair's_order": {"agree": 1, "disagree": 0}, "mean_difference": -1.7, "mean_absolute_difference_as_percent_of_the_mean_size": 3.3}, "PBEsol against r²SCAN+rVV10": {"on_each_pair's_order": {"agree": 1, "disagree": 0}, "mean_difference": 0.65, "mean_absolute_difference_as_percent_of_the_mean_size": 1.3}, "LDA against r²SCAN+rVV10": {"on_each_pair's_order": {"agree": 1, "disagree": 0}, "mean_difference": 2.65, "mean_absolute_difference_as_percent_of_the_mean_size": 5.2}}}, {"quantity": "the polarisation that reverses across the cation planes, in μC/cm²", "methods_and_checks": ["DFT, from structures that the learned potential PET-MAD proposed. Each semilocal functional has its own relaxations, and any other method is a single point on those of r²SCAN+rVV10. The nearest checks against measurements follow, for r²SCAN+rVV10. The polarisation by the tetragonal route, against spontaneous ones inferred from Y-doped HfO2 films: 12% off on 3 values (mark 20%). This met our marks. That polarisation, against √3 times the remanent one of (111) HfO2 films with Ce, Y or Zr: 2.1 times as large on 5 values (mark 20%); the changes are 46% off; 2 of 2 go the right way. This missed our marks. A remanent value counts only the part of a film that is polar and switches."], "agreement": {"margin": 0.3, "all methods": {"on_each_pair's_order": {"agree": 3, "disagree": 0}}, "r²SCAN against r²SCAN+rVV10": {"on_each_pair's_order": {"agree": 3, "disagree": 0}, "mean_difference": 0.967, "mean_absolute_difference_as_percent_of_the_mean_size": 1.4}, "PBEsol against r²SCAN+rVV10": {"on_each_pair's_order": {"agree": 3, "disagree": 0}, "mean_difference": 0.0333, "mean_absolute_difference_as_percent_of_the_mean_size": 0.3}, "LDA against r²SCAN+rVV10": {"on_each_pair's_order": {"agree": 1, "disagree": 0}, "mean_difference": -0.35, "mean_absolute_difference_as_percent_of_the_mean_size": 0.5}}}]}